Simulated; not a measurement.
{"series": "A free film of polar orthorhombic (Pca2₁) HfO2 with (111) faces, 5 layers of cations thick, at its crystal's own lattice, with both faces ended alike", "what_changes": "the ending", "about": "These values are gathered from the members' own records, and the series may have further members that aren't given here. A pair of members is compared in the methods that have both. The methods disagree on it if two put it in opposite orders, each by more than any stated margin, and it's otherwise too close to tell if one is within that margin. Signs are counted likewise. A percentage is null where the mean size is within the margin. Agreement between methods doesn't show that they're right.", "quantities": [{"quantity": "the film's gap, in eV", "methods_and_checks": [{"for": ["bare"], "about": "Single points, in VASP unless another code is named, on r²SCAN+rVV10 structures that the learned potential PET-MAD searched, at 0 K with static nuclei. One-shot HSE06 is HSE06's energy and levels on r²SCAN+rVV10's orbitals, without self-consistency. The crystals' ionisation energies in HSE06, one-shot or self-consistent, against 9 from photoemission on oxides and GaN: 7% off on average (our mark is 10%), and 3 are too large in size; the changes between them are 71% off (mark 50%), and 24 of 27 go the right way. This missed our marks. A search with twice the effort, from another seed, found a lower form, by over 0.02 J/m², in 0 of 40 bare films that keep their phase. The largest gain was 0.00 J/m², or 0% of their mean surface energy. The records give the forms so found, but a film with no such start may have missed as much. One-shot gaps are wider than self-consistent ones by 10% in TiO2, 32% in CeO2, and within 5% of them in our other compounds that had both."}, {"for": ["1 × (H2O taken up) on each face", "2 × (H2O taken up) on each face", "3 × (H2O taken up) on each face", "4 × (H2O taken up) on each face", "5 × (H2O taken up) on each face", "6 × (H2O taken up) on each face", "1 × (HF taken up) on each face", "4 × (HF taken up) on each face", "1 × (HCl taken up) on each face", "3 × (HCl taken up) on each face", "1 × (NH3 taken up) on each face", "3 × (NH3 taken up) on each face", "2 × (O replaced by NH) on each face", "4 × (O replaced by NH) on each face"], "about": "Single points, in VASP unless another code is named, on r²SCAN+rVV10 structures that the learned potential PET-MAD searched, at 0 K with static nuclei. One-shot HSE06 is HSE06's energy and levels on r²SCAN+rVV10's orbitals, without self-consistency. The crystals' ionisation energies in HSE06, one-shot or self-consistent, against 9 from photoemission on oxides and GaN: 7% off on average (our mark is 10%), and 3 are too large in size; the changes between them are 71% off (mark 50%), and 24 of 27 go the right way. This missed our marks. A search with twice the effort, from another seed, found a lower form, by over 0.02 J/m², in 3 of 34 films with an ending or moved ions that keep their phase. The largest gain was 0.09 J/m², or 8% of their mean surface energy. The records give the forms so found, but a film with no such start may have missed as much. With hydrogen on the faces, the levels depend on which of several nearly tied arrangements is lowest. In 33 of our first 94 watered films with several forms, those within 0.1 eV of each other differed by over 0.5 eV in the vacuum's step, and by up to 1.9 eV, or 30% of an ionisation energy. One-shot gaps are wider than self-consistent ones by 10% in TiO2, 32% in CeO2, and within 5% of them in our other compounds that had both."}, {"for": ["1 × (O replaced by 2 F) on each face", "2 × (O replaced by 2 F) on each face", "4 × (O replaced by 2 F) on each face", "1 × (O replaced by 2 Cl) on each face", "1 × (3 O replaced by 2 N) on each face", "1 × (O added as a peroxide) on each face", "4 × (O added as a peroxide) on each face"], "about": "Single points, in VASP unless another code is named, on r²SCAN+rVV10 structures that the learned potential PET-MAD searched, at 0 K with static nuclei. One-shot HSE06 is HSE06's energy and levels on r²SCAN+rVV10's orbitals, without self-consistency. The crystals' ionisation energies in HSE06, one-shot or self-consistent, against 9 from photoemission on oxides and GaN: 7% off on average (our mark is 10%), and 3 are too large in size; the changes between them are 71% off (mark 50%), and 24 of 27 go the right way. This missed our marks. A search with twice the effort, from another seed, found a lower form, by over 0.02 J/m², in 3 of 34 films with an ending or moved ions that keep their phase. The largest gain was 0.09 J/m², or 8% of their mean surface energy. The records give the forms so found, but a film with no such start may have missed as much. One-shot gaps are wider than self-consistent ones by 10% in TiO2, 32% in CeO2, and within 5% of them in our other compounds that had both."}], "members": [{"member": "bare", "note": "Its faces have over 11 μC/cm² of uncancelled charge.", "r²SCAN+rVV10": 2.82, "one-shot HSE06": 3.99}, {"member": "1 × (H2O taken up) on each face", "note": "Its faces have over 11 μC/cm² of uncancelled charge.", "r²SCAN+rVV10": 3.36, "one-shot HSE06": 4.6}, {"member": "2 × (H2O taken up) on each face", "note": "Its faces have over 11 μC/cm² of uncancelled charge.", "r²SCAN+rVV10": 3.59, "one-shot HSE06": 4.89}, {"member": "3 × (H2O taken up) on each face", "note": "Its faces have over 11 μC/cm² of uncancelled charge.", "r²SCAN+rVV10": 3.77, "one-shot HSE06": 4.76}, {"member": "4 × (H2O taken up) on each face", "note": "Its faces have over 11 μC/cm² of uncancelled charge. Some of its molecules are on no cation, and its levels depend on how those are turned, so they aren't compared."}, {"member": "5 × (H2O taken up) on each face", "note": "Its faces have over 11 μC/cm² of uncancelled charge. Some of its molecules are on no cation, and its levels depend on how those are turned, so they aren't compared."}, {"member": "6 × (H2O taken up) on each face", "note": "Its faces have over 11 μC/cm² of uncancelled charge. Some of its molecules are on no cation, and its levels depend on how those are turned, so they aren't compared."}, {"member": "1 × (HF taken up) on each face", "note": "Its faces have over 11 μC/cm² of uncancelled charge.", "r²SCAN+rVV10": 3.06, "one-shot HSE06": 4.3}, {"member": "4 × (HF taken up) on each face", "note": "Its faces have over 11 μC/cm² of uncancelled charge. Some of its molecules are on no cation, and its levels depend on how those are turned, so they aren't compared."}, {"member": "1 × (HCl taken up) on each face", "note": "Its faces have over 11 μC/cm² of uncancelled charge.", "r²SCAN+rVV10": 2.61, "one-shot HSE06": 3.79}, {"member": "3 × (HCl taken up) on each face", "note": "Its faces have over 11 μC/cm² of uncancelled charge.", "r²SCAN+rVV10": 2.49, "one-shot HSE06": 3.65}, {"member": "1 × (NH3 taken up) on each face", "note": "Its faces have over 11 μC/cm² of uncancelled charge.", "r²SCAN+rVV10": 2.83, "one-shot HSE06": 3.91}, {"member": "3 × (NH3 taken up) on each face", "note": "Its faces have over 11 μC/cm² of uncancelled charge. The first empty level of the film lies so near the vacuum's that it may be a state of the vacuum.", "r²SCAN+rVV10": 2.22, "one-shot HSE06": 2.89}, {"member": "1 × (O replaced by 2 F) on each face", "note": "Its faces have over 11 μC/cm² of uncancelled charge.", "r²SCAN+rVV10": 3.1, "one-shot HSE06": 4.34}, {"member": "2 × (O replaced by 2 F) on each face", "note": "Its faces have over 11 μC/cm² of uncancelled charge.", "r²SCAN+rVV10": 3.82, "one-shot HSE06": 5.14}, {"member": "4 × (O replaced by 2 F) on each face", "note": "Its faces have over 11 μC/cm² of uncancelled charge.", "r²SCAN+rVV10": 4.18, "one-shot HSE06": 5.47}, {"member": "1 × (O replaced by 2 Cl) on each face", "note": "A film that we count as having left this phase is 0.02 J/m² lower in r²SCAN+rVV10. Its faces have over 11 μC/cm² of uncancelled charge.", "r²SCAN+rVV10": 3.37, "one-shot HSE06": 4.56}, {"member": "2 × (O replaced by NH) on each face", "note": "Its faces have over 11 μC/cm² of uncancelled charge.", "r²SCAN+rVV10": 3.31, "one-shot HSE06": 4.36}, {"member": "4 × (O replaced by NH) on each face", "note": "Its faces have over 11 μC/cm² of uncancelled charge.", "r²SCAN+rVV10": 2.79, "one-shot HSE06": 3.53}, {"member": "1 × (3 O replaced by 2 N) on each face", "note": "Its faces have over 11 μC/cm² of uncancelled charge.", "r²SCAN+rVV10": 2.73, "one-shot HSE06": 3.62}, {"member": "1 × (O added as a peroxide) on each face", "note": "Its faces have over 11 μC/cm² of uncancelled charge.", "r²SCAN+rVV10": 1.56, "one-shot HSE06": 3.05}, {"member": "4 × (O added as a peroxide) on each face", "note": "Its faces have over 11 μC/cm² of uncancelled charge. The relaxation of the film didn't fully settle, and a force of 0.02 eV/Å is left. The gap of the film is closed in r²SCAN+rVV10, so electrons may have moved between its faces or into empty states. Its k-mesh is then too coarse, so its energies and the vacuum's step are unsure, and no band edge is given. A triplet of the film lies 0.65 eV lower in r²SCAN+rVV10. The values are those without spin."}], "agreement": {"margin": 0.05, "one-shot HSE06 against r²SCAN+rVV10": {"on_each_member's_sign": {"agree": 17, "disagree": 0}, "on_each_pair's_order": {"agree": 121, "disagree": 6, "too_close_to_tell": 9}, "mean_difference": 1.13, "mean_absolute_difference_as_percent_of_the_mean_size": 37.3, "mean_absolute_difference_in_changes_between_members_as_percent_of_their_mean_size": 31.8}}}, {"quantity": "the vacuum's level beside the polarisation's negative face, over that beside its positive one, in eV", "methods_and_checks": [{"for": ["bare"], "about": "Single points, in VASP unless another code is named, on r²SCAN+rVV10 structures that the learned potential PET-MAD searched, at 0 K with static nuclei. One-shot HSE06 is HSE06's energy and levels on r²SCAN+rVV10's orbitals, without self-consistency. It hasn't been checked against measurements. A search with twice the effort, from another seed, found a lower form, by over 0.02 J/m², in 0 of 40 bare films that keep their phase. The largest gain was 0.00 J/m², or 0% of their mean surface energy. The records give the forms so found, but a film with no such start may have missed as much."}, {"for": ["1 × (H2O taken up) on each face", "2 × (H2O taken up) on each face", "3 × (H2O taken up) on each face", "1 × (HF taken up) on each face", "1 × (HCl taken up) on each face", "3 × (HCl taken up) on each face", "1 × (NH3 taken up) on each face", "3 × (NH3 taken up) on each face", "2 × (O replaced by NH) on each face", "4 × (O replaced by NH) on each face"], "about": "Single points, in VASP unless another code is named, on r²SCAN+rVV10 structures that the learned potential PET-MAD searched, at 0 K with static nuclei. One-shot HSE06 is HSE06's energy and levels on r²SCAN+rVV10's orbitals, without self-consistency. It hasn't been checked against measurements. A search with twice the effort, from another seed, found a lower form, by over 0.02 J/m², in 3 of 34 films with an ending or moved ions that keep their phase. The largest gain was 0.09 J/m², or 8% of their mean surface energy. The records give the forms so found, but a film with no such start may have missed as much. With hydrogen on the faces, the levels depend on which of several nearly tied arrangements is lowest. In 33 of our first 94 watered films with several forms, those within 0.1 eV of each other differed by over 0.5 eV in the vacuum's step, and by up to 1.9 eV, or 30% of an ionisation energy."}, {"for": ["1 × (O replaced by 2 F) on each face", "2 × (O replaced by 2 F) on each face", "4 × (O replaced by 2 F) on each face", "1 × (O replaced by 2 Cl) on each face", "1 × (3 O replaced by 2 N) on each face", "1 × (O added as a peroxide) on each face", "4 × (O added as a peroxide) on each face"], "about": "Single points, in VASP unless another code is named, on r²SCAN+rVV10 structures that the learned potential PET-MAD searched, at 0 K with static nuclei. One-shot HSE06 is HSE06's energy and levels on r²SCAN+rVV10's orbitals, without self-consistency. It hasn't been checked against measurements. A search with twice the effort, from another seed, found a lower form, by over 0.02 J/m², in 3 of 34 films with an ending or moved ions that keep their phase. The largest gain was 0.09 J/m², or 8% of their mean surface energy. The records give the forms so found, but a film with no such start may have missed as much."}], "members": [{"member": "bare", "note": "Its faces have over 11 μC/cm² of uncancelled charge.", "r²SCAN+rVV10": 2.23, "r²SCAN": 2.24, "PBEsol": 2.02, "LDA": 2.02}, {"member": "1 × (H2O taken up) on each face", "note": "Its faces have over 11 μC/cm² of uncancelled charge.", "r²SCAN+rVV10": 2.06, "r²SCAN": 2.06, "PBEsol": 1.89, "LDA": 1.88}, {"member": "2 × (H2O taken up) on each face", "note": "Its faces have over 11 μC/cm² of uncancelled charge.", "r²SCAN+rVV10": 1.64, "r²SCAN": 1.65, "PBEsol": 1.47, "LDA": 1.46}, {"member": "3 × (H2O taken up) on each face", "note": "Its faces have over 11 μC/cm² of uncancelled charge.", "r²SCAN+rVV10": 2.1, "r²SCAN": 2.1, "PBEsol": 1.92, "LDA": 1.91}, {"member": "1 × (HF taken up) on each face", "note": "Its faces have over 11 μC/cm² of uncancelled charge.", "r²SCAN+rVV10": 2.2, "r²SCAN": 2.2, "PBEsol": 1.99, "LDA": 1.97}, {"member": "1 × (HCl taken up) on each face", "note": "Its faces have over 11 μC/cm² of uncancelled charge.", "r²SCAN+rVV10": 2.35, "r²SCAN": 2.36, "PBEsol": 2.13, "LDA": 2.11}, {"member": "3 × (HCl taken up) on each face", "note": "Its faces have over 11 μC/cm² of uncancelled charge.", "r²SCAN+rVV10": 1.78, "r²SCAN": 1.78, "PBEsol": 1.6, "LDA": 1.6}, {"member": "1 × (NH3 taken up) on each face", "note": "Its faces have over 11 μC/cm² of uncancelled charge.", "r²SCAN+rVV10": 1.98, "r²SCAN": 1.98, "PBEsol": 1.77, "LDA": 1.78}, {"member": "3 × (NH3 taken up) on each face", "note": "Its faces have over 11 μC/cm² of uncancelled charge. The first empty level of the film lies so near the vacuum's that it may be a state of the vacuum.", "r²SCAN+rVV10": 1.6, "r²SCAN": 1.6, "PBEsol": 1.43, "LDA": 1.42}, {"member": "1 × (O replaced by 2 F) on each face", "note": "Its faces have over 11 μC/cm² of uncancelled charge.", "r²SCAN+rVV10": 2.34, "r²SCAN": 2.34, "PBEsol": 2.14, "LDA": 2.12}, {"member": "2 × (O replaced by 2 F) on each face", "note": "Its faces have over 11 μC/cm² of uncancelled charge.", "r²SCAN+rVV10": 1.66, "r²SCAN": 1.66, "PBEsol": 1.5, "LDA": 1.49}, {"member": "4 × (O replaced by 2 F) on each face", "note": "Its faces have over 11 μC/cm² of uncancelled charge.", "r²SCAN+rVV10": 0.51, "r²SCAN": 0.51, "PBEsol": 0.46, "LDA": 0.45}, {"member": "1 × (O replaced by 2 Cl) on each face", "note": "A film that we count as having left this phase is 0.02 J/m² lower in r²SCAN+rVV10. Its faces have over 11 μC/cm² of uncancelled charge.", "r²SCAN+rVV10": 1.16, "r²SCAN": 1.16, "PBEsol": 1.05, "LDA": 1.05}, {"member": "2 × (O replaced by NH) on each face", "note": "Its faces have over 11 μC/cm² of uncancelled charge.", "r²SCAN+rVV10": 1.49, "r²SCAN": 1.49, "PBEsol": 1.38, "LDA": 1.4}, {"member": "4 × (O replaced by NH) on each face", "note": "Its faces have over 11 μC/cm² of uncancelled charge.", "r²SCAN+rVV10": 1.42, "r²SCAN": 1.43, "PBEsol": 1.31, "LDA": 1.34}, {"member": "1 × (3 O replaced by 2 N) on each face", "note": "Its faces have over 11 μC/cm² of uncancelled charge.", "r²SCAN+rVV10": 1.49, "r²SCAN": 1.49, "PBEsol": 1.35, "LDA": 1.34}, {"member": "1 × (O added as a peroxide) on each face", "note": "Its faces have over 11 μC/cm² of uncancelled charge.", "r²SCAN+rVV10": 2.51, "r²SCAN": 2.52, "PBEsol": 2.3, "LDA": 2.29}, {"member": "4 × (O added as a peroxide) on each face", "note": "Its faces have over 11 μC/cm² of uncancelled charge. The relaxation of the film didn't fully settle, and a force of 0.02 eV/Å is left. The gap of the film is closed in r²SCAN+rVV10, so electrons may have moved between its faces or into empty states. Its k-mesh is then too coarse, so its energies and the vacuum's step are unsure, and no band edge is given. A triplet of the film lies 0.65 eV lower in r²SCAN+rVV10. The values are those without spin.", "r²SCAN+rVV10": -0.59, "r²SCAN": -0.58, "PBEsol": -0.48, "LDA": -0.47}], "agreement": {"margin": 0.05, "all methods": {"on_each_member's_sign": {"agree": 18, "disagree": 0}, "on_each_pair's_order": {"agree": 145, "disagree": 0, "too_close_to_tell": 8}}, "r²SCAN against r²SCAN+rVV10": {"on_each_member's_sign": {"agree": 18, "disagree": 0}, "on_each_pair's_order": {"agree": 147, "disagree": 0, "too_close_to_tell": 6}, "mean_difference": 0.00333, "mean_absolute_difference_as_percent_of_the_mean_size": 0.2, "mean_absolute_difference_in_changes_between_members_as_percent_of_their_mean_size": 0.6}, "PBEsol against r²SCAN+rVV10": {"on_each_member's_sign": {"agree": 18, "disagree": 0}, "on_each_pair's_order": {"agree": 145, "disagree": 0, "too_close_to_tell": 8}, "mean_difference": -0.15, "mean_absolute_difference_as_percent_of_the_mean_size": 9.4, "mean_absolute_difference_in_changes_between_members_as_percent_of_their_mean_size": 10.0}, "LDA against r²SCAN+rVV10": {"on_each_member's_sign": {"agree": 18, "disagree": 0}, "on_each_pair's_order": {"agree": 145, "disagree": 0, "too_close_to_tell": 8}, "mean_difference": -0.154, "mean_absolute_difference_as_percent_of_the_mean_size": 9.7, "mean_absolute_difference_in_changes_between_members_as_percent_of_their_mean_size": 11.2}}}, {"quantity": "the polar shift in the film's middle, as a percentage of the crystal's", "methods_and_checks": [{"for": ["bare"], "about": "Single points, in VASP unless another code is named, on r²SCAN+rVV10 structures that the learned potential PET-MAD searched, at 0 K with static nuclei. One-shot HSE06 is HSE06's energy and levels on r²SCAN+rVV10's orbitals, without self-consistency. It hasn't been checked against measurements. A search with twice the effort, from another seed, found a lower form, by over 0.02 J/m², in 0 of 40 bare films that keep their phase. The largest gain was 0.00 J/m², or 0% of their mean surface energy. The records give the forms so found, but a film with no such start may have missed as much."}, {"for": ["1 × (H2O taken up) on each face", "2 × (H2O taken up) on each face", "3 × (H2O taken up) on each face", "4 × (H2O taken up) on each face", "5 × (H2O taken up) on each face", "6 × (H2O taken up) on each face", "1 × (HF taken up) on each face", "4 × (HF taken up) on each face", "1 × (HCl taken up) on each face", "3 × (HCl taken up) on each face", "1 × (NH3 taken up) on each face", "3 × (NH3 taken up) on each face", "2 × (O replaced by NH) on each face", "4 × (O replaced by NH) on each face"], "about": "Single points, in VASP unless another code is named, on r²SCAN+rVV10 structures that the learned potential PET-MAD searched, at 0 K with static nuclei. One-shot HSE06 is HSE06's energy and levels on r²SCAN+rVV10's orbitals, without self-consistency. It hasn't been checked against measurements. A search with twice the effort, from another seed, found a lower form, by over 0.02 J/m², in 3 of 34 films with an ending or moved ions that keep their phase. The largest gain was 0.09 J/m², or 8% of their mean surface energy. The records give the forms so found, but a film with no such start may have missed as much. With hydrogen on the faces, the levels depend on which of several nearly tied arrangements is lowest. In 33 of our first 94 watered films with several forms, those within 0.1 eV of each other differed by over 0.5 eV in the vacuum's step, and by up to 1.9 eV, or 30% of an ionisation energy."}, {"for": ["1 × (O replaced by 2 F) on each face", "2 × (O replaced by 2 F) on each face", "4 × (O replaced by 2 F) on each face", "1 × (O replaced by 2 Cl) on each face", "1 × (3 O replaced by 2 N) on each face", "1 × (O added as a peroxide) on each face", "4 × (O added as a peroxide) on each face"], "about": "Single points, in VASP unless another code is named, on r²SCAN+rVV10 structures that the learned potential PET-MAD searched, at 0 K with static nuclei. One-shot HSE06 is HSE06's energy and levels on r²SCAN+rVV10's orbitals, without self-consistency. It hasn't been checked against measurements. A search with twice the effort, from another seed, found a lower form, by over 0.02 J/m², in 3 of 34 films with an ending or moved ions that keep their phase. The largest gain was 0.09 J/m², or 8% of their mean surface energy. The records give the forms so found, but a film with no such start may have missed as much."}], "members": [{"member": "bare", "note": "Its faces have over 11 μC/cm² of uncancelled charge.", "r²SCAN+rVV10": 75.0}, {"member": "1 × (H2O taken up) on each face", "note": "Its faces have over 11 μC/cm² of uncancelled charge.", "r²SCAN+rVV10": 71.0}, {"member": "2 × (H2O taken up) on each face", "note": "Its faces have over 11 μC/cm² of uncancelled charge.", "r²SCAN+rVV10": 71.0}, {"member": "3 × (H2O taken up) on each face", "note": "Its faces have over 11 μC/cm² of uncancelled charge.", "r²SCAN+rVV10": 72.0}, {"member": "4 × (H2O taken up) on each face", "note": "Its faces have over 11 μC/cm² of uncancelled charge. Some of its molecules are on no cation, and its levels depend on how those are turned, so they aren't compared.", "r²SCAN+rVV10": 72.0}, {"member": "5 × (H2O taken up) on each face", "note": "Its faces have over 11 μC/cm² of uncancelled charge. Some of its molecules are on no cation, and its levels depend on how those are turned, so they aren't compared.", "r²SCAN+rVV10": 73.0}, {"member": "6 × (H2O taken up) on each face", "note": "Its faces have over 11 μC/cm² of uncancelled charge. Some of its molecules are on no cation, and its levels depend on how those are turned, so they aren't compared.", "r²SCAN+rVV10": 73.0}, {"member": "1 × (HF taken up) on each face", "note": "Its faces have over 11 μC/cm² of uncancelled charge.", "r²SCAN+rVV10": 72.0}, {"member": "4 × (HF taken up) on each face", "note": "Its faces have over 11 μC/cm² of uncancelled charge. Some of its molecules are on no cation, and its levels depend on how those are turned, so they aren't compared.", "r²SCAN+rVV10": 75.0}, {"member": "1 × (HCl taken up) on each face", "note": "Its faces have over 11 μC/cm² of uncancelled charge.", "r²SCAN+rVV10": 73.0}, {"member": "3 × (HCl taken up) on each face", "note": "Its faces have over 11 μC/cm² of uncancelled charge.", "r²SCAN+rVV10": 74.0}, {"member": "1 × (NH3 taken up) on each face", "note": "Its faces have over 11 μC/cm² of uncancelled charge.", "r²SCAN+rVV10": 74.0}, {"member": "3 × (NH3 taken up) on each face", "note": "Its faces have over 11 μC/cm² of uncancelled charge. The first empty level of the film lies so near the vacuum's that it may be a state of the vacuum.", "r²SCAN+rVV10": 77.0}, {"member": "1 × (O replaced by 2 F) on each face", "note": "Its faces have over 11 μC/cm² of uncancelled charge.", "r²SCAN+rVV10": 72.0}, {"member": "2 × (O replaced by 2 F) on each face", "note": "Its faces have over 11 μC/cm² of uncancelled charge.", "r²SCAN+rVV10": 70.0}, {"member": "4 × (O replaced by 2 F) on each face", "note": "Its faces have over 11 μC/cm² of uncancelled charge.", "r²SCAN+rVV10": 79.0}, {"member": "1 × (O replaced by 2 Cl) on each face", "note": "A film that we count as having left this phase is 0.02 J/m² lower in r²SCAN+rVV10. Its faces have over 11 μC/cm² of uncancelled charge.", "r²SCAN+rVV10": 64.0}, {"member": "2 × (O replaced by NH) on each face", "note": "Its faces have over 11 μC/cm² of uncancelled charge.", "r²SCAN+rVV10": 77.0}, {"member": "4 × (O replaced by NH) on each face", "note": "Its faces have over 11 μC/cm² of uncancelled charge.", "r²SCAN+rVV10": 74.0}, {"member": "1 × (3 O replaced by 2 N) on each face", "note": "Its faces have over 11 μC/cm² of uncancelled charge.", "r²SCAN+rVV10": 71.0}, {"member": "1 × (O added as a peroxide) on each face", "note": "Its faces have over 11 μC/cm² of uncancelled charge.", "r²SCAN+rVV10": 73.0}, {"member": "4 × (O added as a peroxide) on each face", "note": "Its faces have over 11 μC/cm² of uncancelled charge. The relaxation of the film didn't fully settle, and a force of 0.02 eV/Å is left. The gap of the film is closed in r²SCAN+rVV10, so electrons may have moved between its faces or into empty states. Its k-mesh is then too coarse, so its energies and the vacuum's step are unsure, and no band edge is given. A triplet of the film lies 0.65 eV lower in r²SCAN+rVV10. The values are those without spin.", "r²SCAN+rVV10": 108.0}]}, {"quantity": "the film's energy over the compound's usual crystal, against free H2O at 0 K, in meV per cation", "methods_and_checks": ["Single points, in VASP unless another code is named, on r²SCAN+rVV10 structures that the learned potential PET-MAD searched, at 0 K with static nuclei. One-shot HSE06 is HSE06's energy and levels on r²SCAN+rVV10's orbitals, without self-consistency. r²SCAN+rVV10's adsorption energies of water, with no vibrations, against 10 heats measured on oxides' powders: 39% off on average (our mark is 25%), and 10 are too large in size; the changes between them are 59% off (mark 50%), and 26 of 33 go the right way. This missed our marks. r²SCAN+rVV10's adsorption energies of water and ammonia, with no vibrations, against 6 from thermal desorption off single faces of TiO2 and MgO: 24% off on average (our mark is 25%), and 5 are too large in size; the changes between them are 40% off (mark 50%), and 6 of 6 go the right way. This met our marks. r²SCAN+rVV10's surface energies with water, against 7 measured on powders: 62% off on average (our mark is 25%), and 0 are too large in size; the changes between them are 92% off (mark 50%), and 13 of 17 go the right way. This missed our marks. A search with twice the effort, from another seed, found a lower form, by over 0.02 J/m², in 3 of 34 films with an ending or moved ions that keep their phase. The largest gain was 0.09 J/m², or 8% of their mean surface energy. The records give the forms so found, but a film with no such start may have missed as much."], "members": [{"member": "1 × (H2O taken up) on each face", "note": "Its faces have over 11 μC/cm² of uncancelled charge.", "r²SCAN+rVV10": 361.8, "r²SCAN": 319.6, "PBEsol": 296.7, "LDA": 311.1, "one-shot HSE06": 304.9}, {"member": "2 × (H2O taken up) on each face", "note": "Its faces have over 11 μC/cm² of uncancelled charge.", "r²SCAN+rVV10": 223.5, "r²SCAN": 194.7, "PBEsol": 181.0, "LDA": 160.2, "one-shot HSE06": 198.2}, {"member": "3 × (H2O taken up) on each face", "note": "Its faces have over 11 μC/cm² of uncancelled charge.", "r²SCAN+rVV10": 91.4, "r²SCAN": 80.5, "PBEsol": 65.3, "LDA": -1.2, "one-shot HSE06": 105.2}, {"member": "4 × (H2O taken up) on each face", "note": "Its faces have over 11 μC/cm² of uncancelled charge. Some of its molecules are on no cation, and its levels depend on how those are turned, so they aren't compared.", "r²SCAN+rVV10": 3.9, "r²SCAN": 6.9, "PBEsol": -12.8, "LDA": -114.7, "one-shot HSE06": 47.5}, {"member": "5 × (H2O taken up) on each face", "note": "Its faces have over 11 μC/cm² of uncancelled charge. Some of its molecules are on no cation, and its levels depend on how those are turned, so they aren't compared.", "r²SCAN+rVV10": -67.6, "r²SCAN": -52.2, "PBEsol": -78.3, "LDA": -213.2, "one-shot HSE06": 3.2}, {"member": "6 × (H2O taken up) on each face", "note": "Its faces have over 11 μC/cm² of uncancelled charge. Some of its molecules are on no cation, and its levels depend on how those are turned, so they aren't compared.", "r²SCAN+rVV10": -147.0, "r²SCAN": -118.8, "PBEsol": -152.7, "LDA": -322.1, "one-shot HSE06": -48.0}], "agreement": {"margin": 3.0, "all methods": {"on_each_member's_sign": {"agree": 3, "disagree": 2, "too_close_to_tell": 1}, "on_each_pair's_order": {"agree": 15, "disagree": 0}}, "r²SCAN against r²SCAN+rVV10": {"on_each_member's_sign": {"agree": 6, "disagree": 0}, "on_each_pair's_order": {"agree": 15, "disagree": 0}, "mean_difference": -5.88, "mean_absolute_difference_as_percent_of_the_mean_size": 14.4, "mean_absolute_difference_in_changes_between_members_as_percent_of_their_mean_size": 14.2}, "PBEsol against r²SCAN+rVV10": {"on_each_member's_sign": {"agree": 5, "disagree": 1}, "on_each_pair's_order": {"agree": 15, "disagree": 0}, "mean_difference": -27.8, "mean_absolute_difference_as_percent_of_the_mean_size": 18.6, "mean_absolute_difference_in_changes_between_members_as_percent_of_their_mean_size": 11.5}, "LDA against r²SCAN+rVV10": {"on_each_member's_sign": {"agree": 4, "disagree": 1, "too_close_to_tell": 1}, "on_each_pair's_order": {"agree": 15, "disagree": 0}, "mean_difference": -108.0, "mean_absolute_difference_as_percent_of_the_mean_size": 72.2, "mean_absolute_difference_in_changes_between_members_as_percent_of_their_mean_size": 25.5}, "one-shot HSE06 against r²SCAN+rVV10": {"on_each_member's_sign": {"agree": 5, "disagree": 1}, "on_each_pair's_order": {"agree": 15, "disagree": 0}, "mean_difference": 24.2, "mean_absolute_difference_as_percent_of_the_mean_size": 34.6, "mean_absolute_difference_in_changes_between_members_as_percent_of_their_mean_size": 31.3}}}, {"quantity": "the energy of the change from the bare film, against free H2O at 0 K, in eV for each (H2O taken up)", "methods_and_checks": ["Single points, in VASP unless another code is named, on r²SCAN+rVV10 structures that the learned potential PET-MAD searched, at 0 K with static nuclei. One-shot HSE06 is HSE06's energy and levels on r²SCAN+rVV10's orbitals, without self-consistency. r²SCAN+rVV10's adsorption energies of water, with no vibrations, against 10 heats measured on oxides' powders: 39% off on average (our mark is 25%), and 10 are too large in size; the changes between them are 59% off (mark 50%), and 26 of 33 go the right way. This missed our marks. r²SCAN+rVV10's adsorption energies of water and ammonia, with no vibrations, against 6 from thermal desorption off single faces of TiO2 and MgO: 24% off on average (our mark is 25%), and 5 are too large in size; the changes between them are 40% off (mark 50%), and 6 of 6 go the right way. This met our marks. r²SCAN+rVV10's surface energies with water, against 7 measured on powders: 62% off on average (our mark is 25%), and 0 are too large in size; the changes between them are 92% off (mark 50%), and 13 of 17 go the right way. This missed our marks. A search with twice the effort, from another seed, found a lower form, by over 0.02 J/m², in 3 of 34 films with an ending or moved ions that keep their phase. The largest gain was 0.09 J/m², or 8% of their mean surface energy. The records give the forms so found, but a film with no such start may have missed as much."], "members": [{"member": "1 × (H2O taken up) on each face", "note": "Its faces have over 11 μC/cm² of uncancelled charge.", "r²SCAN+rVV10": -1.772, "r²SCAN": -1.631, "PBEsol": -1.62, "LDA": -2.053, "one-shot HSE06": -1.473}, {"member": "2 × (H2O taken up) on each face", "note": "Its faces have over 11 μC/cm² of uncancelled charge.", "r²SCAN+rVV10": -1.578, "r²SCAN": -1.44, "PBEsol": -1.388, "LDA": -1.781, "one-shot HSE06": -1.27}, {"member": "3 × (H2O taken up) on each face", "note": "Its faces have over 11 μC/cm² of uncancelled charge.", "r²SCAN+rVV10": -1.492, "r²SCAN": -1.341, "PBEsol": -1.311, "LDA": -1.725, "one-shot HSE06": -1.157}, {"member": "4 × (H2O taken up) on each face", "note": "Its faces have over 11 μC/cm² of uncancelled charge. Some of its molecules are on no cation, and its levels depend on how those are turned, so they aren't compared.", "r²SCAN+rVV10": -1.338, "r²SCAN": -1.189, "PBEsol": -1.179, "LDA": -1.578, "one-shot HSE06": -1.012}, {"member": "5 × (H2O taken up) on each face", "note": "Its faces have over 11 μC/cm² of uncancelled charge. Some of its molecules are on no cation, and its levels depend on how those are turned, so they aren't compared.", "r²SCAN+rVV10": -1.213, "r²SCAN": -1.07, "PBEsol": -1.074, "LDA": -1.459, "one-shot HSE06": -0.898}, {"member": "6 × (H2O taken up) on each face", "note": "Its faces have over 11 μC/cm² of uncancelled charge. Some of its molecules are on no cation, and its levels depend on how those are turned, so they aren't compared.", "r²SCAN+rVV10": -1.143, "r²SCAN": -1.002, "PBEsol": -1.019, "LDA": -1.398, "one-shot HSE06": -0.834}], "agreement": {"margin": 0.03, "all methods": {"on_each_member's_sign": {"agree": 6, "disagree": 0}, "on_each_pair's_order": {"agree": 15, "disagree": 0}}, "r²SCAN against r²SCAN+rVV10": {"on_each_member's_sign": {"agree": 6, "disagree": 0}, "on_each_pair's_order": {"agree": 15, "disagree": 0}, "mean_difference": 0.144, "mean_absolute_difference_as_percent_of_the_mean_size": 10.1, "mean_absolute_difference_in_changes_between_members_as_percent_of_their_mean_size": 2.1}, "PBEsol against r²SCAN+rVV10": {"on_each_member's_sign": {"agree": 6, "disagree": 0}, "on_each_pair's_order": {"agree": 15, "disagree": 0}, "mean_difference": 0.158, "mean_absolute_difference_as_percent_of_the_mean_size": 11.1, "mean_absolute_difference_in_changes_between_members_as_percent_of_their_mean_size": 10.5}, "LDA against r²SCAN+rVV10": {"on_each_member's_sign": {"agree": 6, "disagree": 0}, "on_each_pair's_order": {"agree": 15, "disagree": 0}, "mean_difference": -0.243, "mean_absolute_difference_as_percent_of_the_mean_size": 17.1, "mean_absolute_difference_in_changes_between_members_as_percent_of_their_mean_size": 10.5}, "one-shot HSE06 against r²SCAN+rVV10": {"on_each_member's_sign": {"agree": 6, "disagree": 0}, "on_each_pair's_order": {"agree": 15, "disagree": 0}, "mean_difference": 0.315, "mean_absolute_difference_as_percent_of_the_mean_size": 22.2, "mean_absolute_difference_in_changes_between_members_as_percent_of_their_mean_size": 5.5}}}, {"quantity": "the film's energy over the compound's usual crystal, against free HF at 0 K, in meV per cation", "methods_and_checks": ["Single points, in VASP unless another code is named, on r²SCAN+rVV10 structures that the learned potential PET-MAD searched, at 0 K with static nuclei. One-shot HSE06 is HSE06's energy and levels on r²SCAN+rVV10's orbitals, without self-consistency. It hasn't been checked against measurements. A search with twice the effort, from another seed, found a lower form, by over 0.02 J/m², in 3 of 34 films with an ending or moved ions that keep their phase. The largest gain was 0.09 J/m², or 8% of their mean surface energy. The records give the forms so found, but a film with no such start may have missed as much."], "members": [{"member": "1 × (HF taken up) on each face", "note": "Its faces have over 11 μC/cm² of uncancelled charge.", "r²SCAN+rVV10": 308.0, "r²SCAN": 262.3, "PBEsol": 251.0, "LDA": 272.3, "one-shot HSE06": 248.5}, {"member": "4 × (HF taken up) on each face", "note": "Its faces have over 11 μC/cm² of uncancelled charge. Some of its molecules are on no cation, and its levels depend on how those are turned, so they aren't compared.", "r²SCAN+rVV10": -174.8, "r²SCAN": -186.1, "PBEsol": -162.0, "LDA": -243.7, "one-shot HSE06": -136.8}], "agreement": {"margin": 3.0, "all methods": {"on_each_member's_sign": {"agree": 2, "disagree": 0}, "on_each_pair's_order": {"agree": 1, "disagree": 0}}, "r²SCAN against r²SCAN+rVV10": {"on_each_member's_sign": {"agree": 2, "disagree": 0}, "on_each_pair's_order": {"agree": 1, "disagree": 0}, "mean_difference": -28.5, "mean_absolute_difference_as_percent_of_the_mean_size": 11.8, "mean_absolute_difference_in_changes_between_members_as_percent_of_their_mean_size": 7.1}, "PBEsol against r²SCAN+rVV10": {"on_each_member's_sign": {"agree": 2, "disagree": 0}, "on_each_pair's_order": {"agree": 1, "disagree": 0}, "mean_difference": -22.1, "mean_absolute_difference_as_percent_of_the_mean_size": 14.5, "mean_absolute_difference_in_changes_between_members_as_percent_of_their_mean_size": 14.5}, "LDA against r²SCAN+rVV10": {"on_each_member's_sign": {"agree": 2, "disagree": 0}, "on_each_pair's_order": {"agree": 1, "disagree": 0}, "mean_difference": -52.3, "mean_absolute_difference_as_percent_of_the_mean_size": 21.7, "mean_absolute_difference_in_changes_between_members_as_percent_of_their_mean_size": 6.9}, "one-shot HSE06 against r²SCAN+rVV10": {"on_each_member's_sign": {"agree": 2, "disagree": 0}, "on_each_pair's_order": {"agree": 1, "disagree": 0}, "mean_difference": -10.8, "mean_absolute_difference_as_percent_of_the_mean_size": 20.2, "mean_absolute_difference_in_changes_between_members_as_percent_of_their_mean_size": 20.2}}}, {"quantity": "the energy of the change from the bare film, against free HF at 0 K, in eV for each (HF taken up)", "methods_and_checks": ["Single points, in VASP unless another code is named, on r²SCAN+rVV10 structures that the learned potential PET-MAD searched, at 0 K with static nuclei. One-shot HSE06 is HSE06's energy and levels on r²SCAN+rVV10's orbitals, without self-consistency. It hasn't been checked against measurements. A search with twice the effort, from another seed, found a lower form, by over 0.02 J/m², in 3 of 34 films with an ending or moved ions that keep their phase. The largest gain was 0.09 J/m², or 8% of their mean surface energy. The records give the forms so found, but a film with no such start may have missed as much."], "members": [{"member": "1 × (HF taken up) on each face", "note": "Its faces have over 11 μC/cm² of uncancelled charge.", "r²SCAN+rVV10": -2.311, "r²SCAN": -2.204, "PBEsol": -2.077, "LDA": -2.441, "one-shot HSE06": -2.037}, {"member": "4 × (HF taken up) on each face", "note": "Its faces have over 11 μC/cm² of uncancelled charge. Some of its molecules are on no cation, and its levels depend on how those are turned, so they aren't compared.", "r²SCAN+rVV10": -1.785, "r²SCAN": -1.672, "PBEsol": -1.552, "LDA": -1.9, "one-shot HSE06": -1.473}], "agreement": {"margin": 0.03, "all methods": {"on_each_member's_sign": {"agree": 2, "disagree": 0}, "on_each_pair's_order": {"agree": 1, "disagree": 0}}, "r²SCAN against r²SCAN+rVV10": {"on_each_member's_sign": {"agree": 2, "disagree": 0}, "on_each_pair's_order": {"agree": 1, "disagree": 0}, "mean_difference": 0.11, "mean_absolute_difference_as_percent_of_the_mean_size": 5.4, "mean_absolute_difference_in_changes_between_members_as_percent_of_their_mean_size": 1.1}, "PBEsol against r²SCAN+rVV10": {"on_each_member's_sign": {"agree": 2, "disagree": 0}, "on_each_pair's_order": {"agree": 1, "disagree": 0}, "mean_difference": 0.233, "mean_absolute_difference_as_percent_of_the_mean_size": 11.4, "mean_absolute_difference_in_changes_between_members_as_percent_of_their_mean_size": 0.2}, "LDA against r²SCAN+rVV10": {"on_each_member's_sign": {"agree": 2, "disagree": 0}, "on_each_pair's_order": {"agree": 1, "disagree": 0}, "mean_difference": -0.122, "mean_absolute_difference_as_percent_of_the_mean_size": 6.0, "mean_absolute_difference_in_changes_between_members_as_percent_of_their_mean_size": 2.9}, "one-shot HSE06 against r²SCAN+rVV10": {"on_each_member's_sign": {"agree": 2, "disagree": 0}, "on_each_pair's_order": {"agree": 1, "disagree": 0}, "mean_difference": 0.293, "mean_absolute_difference_as_percent_of_the_mean_size": 14.3, "mean_absolute_difference_in_changes_between_members_as_percent_of_their_mean_size": 7.2}}}, {"quantity": "the film's energy over the compound's usual crystal, against free HCl at 0 K, in meV per cation", "methods_and_checks": ["Single points, in VASP unless another code is named, on r²SCAN+rVV10 structures that the learned potential PET-MAD searched, at 0 K with static nuclei. One-shot HSE06 is HSE06's energy and levels on r²SCAN+rVV10's orbitals, without self-consistency. It hasn't been checked against measurements. A search with twice the effort, from another seed, found a lower form, by over 0.02 J/m², in 3 of 34 films with an ending or moved ions that keep their phase. The largest gain was 0.09 J/m², or 8% of their mean surface energy. The records give the forms so found, but a film with no such start may have missed as much."], "members": [{"member": "1 × (HCl taken up) on each face", "note": "Its faces have over 11 μC/cm² of uncancelled charge.", "r²SCAN+rVV10": 335.9, "r²SCAN": 297.2, "PBEsol": 280.7, "LDA": 303.3, "one-shot HSE06": 278.9}, {"member": "3 × (HCl taken up) on each face", "note": "Its faces have over 11 μC/cm² of uncancelled charge.", "r²SCAN+rVV10": 64.5, "r²SCAN": 71.5, "PBEsol": 56.5, "LDA": -5.3, "one-shot HSE06": 88.3}], "agreement": {"margin": 3.0, "all methods": {"on_each_member's_sign": {"agree": 1, "disagree": 1}, "on_each_pair's_order": {"agree": 1, "disagree": 0}}, "r²SCAN against r²SCAN+rVV10": {"on_each_member's_sign": {"agree": 2, "disagree": 0}, "on_each_pair's_order": {"agree": 1, "disagree": 0}, "mean_difference": -15.8, "mean_absolute_difference_as_percent_of_the_mean_size": 11.4, "mean_absolute_difference_in_changes_between_members_as_percent_of_their_mean_size": 16.8}, "PBEsol against r²SCAN+rVV10": {"on_each_member's_sign": {"agree": 2, "disagree": 0}, "on_each_pair's_order": {"agree": 1, "disagree": 0}, "mean_difference": -31.6, "mean_absolute_difference_as_percent_of_the_mean_size": 15.8, "mean_absolute_difference_in_changes_between_members_as_percent_of_their_mean_size": 17.4}, "LDA against r²SCAN+rVV10": {"on_each_member's_sign": {"agree": 1, "disagree": 1}, "on_each_pair's_order": {"agree": 1, "disagree": 0}, "mean_difference": -51.2, "mean_absolute_difference_as_percent_of_the_mean_size": 25.6, "mean_absolute_difference_in_changes_between_members_as_percent_of_their_mean_size": 13.7}, "one-shot HSE06 against r²SCAN+rVV10": {"on_each_member's_sign": {"agree": 2, "disagree": 0}, "on_each_pair's_order": {"agree": 1, "disagree": 0}, "mean_difference": -16.6, "mean_absolute_difference_as_percent_of_the_mean_size": 20.2, "mean_absolute_difference_in_changes_between_members_as_percent_of_their_mean_size": 29.8}}}, {"quantity": "the energy of the change from the bare film, against free HCl at 0 K, in eV for each (HCl taken up)", "methods_and_checks": ["Single points, in VASP unless another code is named, on r²SCAN+rVV10 structures that the learned potential PET-MAD searched, at 0 K with static nuclei. One-shot HSE06 is HSE06's energy and levels on r²SCAN+rVV10's orbitals, without self-consistency. It hasn't been checked against measurements. A search with twice the effort, from another seed, found a lower form, by over 0.02 J/m², in 3 of 34 films with an ending or moved ions that keep their phase. The largest gain was 0.09 J/m², or 8% of their mean surface energy. The records give the forms so found, but a film with no such start may have missed as much."], "members": [{"member": "1 × (HCl taken up) on each face", "note": "Its faces have over 11 μC/cm² of uncancelled charge.", "r²SCAN+rVV10": -2.032, "r²SCAN": -1.855, "PBEsol": -1.779, "LDA": -2.131, "one-shot HSE06": -1.733}, {"member": "3 × (HCl taken up) on each face", "note": "Its faces have over 11 μC/cm² of uncancelled charge.", "r²SCAN+rVV10": -1.582, "r²SCAN": -1.371, "PBEsol": -1.34, "LDA": -1.739, "one-shot HSE06": -1.213}], "agreement": {"margin": 0.03, "all methods": {"on_each_member's_sign": {"agree": 2, "disagree": 0}, "on_each_pair's_order": {"agree": 1, "disagree": 0}}, "r²SCAN against r²SCAN+rVV10": {"on_each_member's_sign": {"agree": 2, "disagree": 0}, "on_each_pair's_order": {"agree": 1, "disagree": 0}, "mean_difference": 0.194, "mean_absolute_difference_as_percent_of_the_mean_size": 10.7, "mean_absolute_difference_in_changes_between_members_as_percent_of_their_mean_size": 7.6}, "PBEsol against r²SCAN+rVV10": {"on_each_member's_sign": {"agree": 2, "disagree": 0}, "on_each_pair's_order": {"agree": 1, "disagree": 0}, "mean_difference": 0.248, "mean_absolute_difference_as_percent_of_the_mean_size": 13.7, "mean_absolute_difference_in_changes_between_members_as_percent_of_their_mean_size": 2.4}, "LDA against r²SCAN+rVV10": {"on_each_member's_sign": {"agree": 2, "disagree": 0}, "on_each_pair's_order": {"agree": 1, "disagree": 0}, "mean_difference": -0.128, "mean_absolute_difference_as_percent_of_the_mean_size": 7.1, "mean_absolute_difference_in_changes_between_members_as_percent_of_their_mean_size": 12.9}, "one-shot HSE06 against r²SCAN+rVV10": {"on_each_member's_sign": {"agree": 2, "disagree": 0}, "on_each_pair's_order": {"agree": 1, "disagree": 0}, "mean_difference": 0.334, "mean_absolute_difference_as_percent_of_the_mean_size": 18.5, "mean_absolute_difference_in_changes_between_members_as_percent_of_their_mean_size": 15.6}}}, {"quantity": "the film's energy over the compound's usual crystal, against free NH3 at 0 K, in meV per cation", "methods_and_checks": ["Single points, in VASP unless another code is named, on r²SCAN+rVV10 structures that the learned potential PET-MAD searched, at 0 K with static nuclei. One-shot HSE06 is HSE06's energy and levels on r²SCAN+rVV10's orbitals, without self-consistency. r²SCAN+rVV10's adsorption energies of water, with no vibrations, against 10 heats measured on oxides' powders: 39% off on average (our mark is 25%), and 10 are too large in size; the changes between them are 59% off (mark 50%), and 26 of 33 go the right way. This missed our marks. r²SCAN+rVV10's adsorption energies of water and ammonia, with no vibrations, against 6 from thermal desorption off single faces of TiO2 and MgO: 24% off on average (our mark is 25%), and 5 are too large in size; the changes between them are 40% off (mark 50%), and 6 of 6 go the right way. This met our marks. r²SCAN+rVV10's surface energies with water, against 7 measured on powders: 62% off on average (our mark is 25%), and 0 are too large in size; the changes between them are 92% off (mark 50%), and 13 of 17 go the right way. This missed our marks. A search with twice the effort, from another seed, found a lower form, by over 0.02 J/m², in 3 of 34 films with an ending or moved ions that keep their phase. The largest gain was 0.09 J/m², or 8% of their mean surface energy. The records give the forms so found, but a film with no such start may have missed as much."], "members": [{"member": "1 × (NH3 taken up) on each face", "note": "Its faces have over 11 μC/cm² of uncancelled charge.", "r²SCAN+rVV10": 386.0, "r²SCAN": 346.0, "PBEsol": 319.1, "LDA": 339.7, "one-shot HSE06": 330.2}, {"member": "3 × (NH3 taken up) on each face", "note": "Its faces have over 11 μC/cm² of uncancelled charge. The first empty level of the film lies so near the vacuum's that it may be a state of the vacuum.", "r²SCAN+rVV10": 198.4, "r²SCAN": 198.5, "PBEsol": 161.1, "LDA": 98.1, "one-shot HSE06": 221.1}], "agreement": {"margin": 3.0, "all methods": {"on_each_member's_sign": {"agree": 2, "disagree": 0}, "on_each_pair's_order": {"agree": 1, "disagree": 0}}, "r²SCAN against r²SCAN+rVV10": {"on_each_member's_sign": {"agree": 2, "disagree": 0}, "on_each_pair's_order": {"agree": 1, "disagree": 0}, "mean_difference": -20.0, "mean_absolute_difference_as_percent_of_the_mean_size": 6.9, "mean_absolute_difference_in_changes_between_members_as_percent_of_their_mean_size": 21.4}, "PBEsol against r²SCAN+rVV10": {"on_each_member's_sign": {"agree": 2, "disagree": 0}, "on_each_pair's_order": {"agree": 1, "disagree": 0}, "mean_difference": -52.1, "mean_absolute_difference_as_percent_of_the_mean_size": 17.8, "mean_absolute_difference_in_changes_between_members_as_percent_of_their_mean_size": 15.8}, "LDA against r²SCAN+rVV10": {"on_each_member's_sign": {"agree": 2, "disagree": 0}, "on_each_pair's_order": {"agree": 1, "disagree": 0}, "mean_difference": -73.3, "mean_absolute_difference_as_percent_of_the_mean_size": 25.1, "mean_absolute_difference_in_changes_between_members_as_percent_of_their_mean_size": 28.8}, "one-shot HSE06 against r²SCAN+rVV10": {"on_each_member's_sign": {"agree": 2, "disagree": 0}, "on_each_pair's_order": {"agree": 1, "disagree": 0}, "mean_difference": -16.6, "mean_absolute_difference_as_percent_of_the_mean_size": 13.4, "mean_absolute_difference_in_changes_between_members_as_percent_of_their_mean_size": 41.8}}}, {"quantity": "the energy of the change from the bare film, against free NH3 at 0 K, in eV for each (NH3 taken up)", "methods_and_checks": ["Single points, in VASP unless another code is named, on r²SCAN+rVV10 structures that the learned potential PET-MAD searched, at 0 K with static nuclei. One-shot HSE06 is HSE06's energy and levels on r²SCAN+rVV10's orbitals, without self-consistency. r²SCAN+rVV10's adsorption energies of water, with no vibrations, against 10 heats measured on oxides' powders: 39% off on average (our mark is 25%), and 10 are too large in size; the changes between them are 59% off (mark 50%), and 26 of 33 go the right way. This missed our marks. r²SCAN+rVV10's adsorption energies of water and ammonia, with no vibrations, against 6 from thermal desorption off single faces of TiO2 and MgO: 24% off on average (our mark is 25%), and 5 are too large in size; the changes between them are 40% off (mark 50%), and 6 of 6 go the right way. This met our marks. r²SCAN+rVV10's surface energies with water, against 7 measured on powders: 62% off on average (our mark is 25%), and 0 are too large in size; the changes between them are 92% off (mark 50%), and 13 of 17 go the right way. This missed our marks. A search with twice the effort, from another seed, found a lower form, by over 0.02 J/m², in 3 of 34 films with an ending or moved ions that keep their phase. The largest gain was 0.09 J/m², or 8% of their mean surface energy. The records give the forms so found, but a film with no such start may have missed as much."], "members": [{"member": "1 × (NH3 taken up) on each face", "note": "Its faces have over 11 μC/cm² of uncancelled charge.", "r²SCAN+rVV10": -1.531, "r²SCAN": -1.367, "PBEsol": -1.396, "LDA": -1.767, "one-shot HSE06": -1.221}, {"member": "3 × (NH3 taken up) on each face", "note": "Its faces have over 11 μC/cm² of uncancelled charge. The first empty level of the film lies so near the vacuum's that it may be a state of the vacuum.", "r²SCAN+rVV10": -1.136, "r²SCAN": -0.947, "PBEsol": -0.992, "LDA": -1.394, "one-shot HSE06": -0.77}], "agreement": {"margin": 0.03, "all methods": {"on_each_member's_sign": {"agree": 2, "disagree": 0}, "on_each_pair's_order": {"agree": 1, "disagree": 0}}, "r²SCAN against r²SCAN+rVV10": {"on_each_member's_sign": {"agree": 2, "disagree": 0}, "on_each_pair's_order": {"agree": 1, "disagree": 0}, "mean_difference": 0.176, "mean_absolute_difference_as_percent_of_the_mean_size": 13.2, "mean_absolute_difference_in_changes_between_members_as_percent_of_their_mean_size": 6.3}, "PBEsol against r²SCAN+rVV10": {"on_each_member's_sign": {"agree": 2, "disagree": 0}, "on_each_pair's_order": {"agree": 1, "disagree": 0}, "mean_difference": 0.139, "mean_absolute_difference_as_percent_of_the_mean_size": 10.5, "mean_absolute_difference_in_changes_between_members_as_percent_of_their_mean_size": 2.3}, "LDA against r²SCAN+rVV10": {"on_each_member's_sign": {"agree": 2, "disagree": 0}, "on_each_pair's_order": {"agree": 1, "disagree": 0}, "mean_difference": -0.247, "mean_absolute_difference_as_percent_of_the_mean_size": 18.5, "mean_absolute_difference_in_changes_between_members_as_percent_of_their_mean_size": 5.6}, "one-shot HSE06 against r²SCAN+rVV10": {"on_each_member's_sign": {"agree": 2, "disagree": 0}, "on_each_pair's_order": {"agree": 1, "disagree": 0}, "mean_difference": 0.338, "mean_absolute_difference_as_percent_of_the_mean_size": 25.3, "mean_absolute_difference_in_changes_between_members_as_percent_of_their_mean_size": 14.2}}}, {"quantity": "the film's energy over the compound's usual crystal, against free HF and H2O at 0 K, in meV per cation", "methods_and_checks": ["Single points, in VASP unless another code is named, on r²SCAN+rVV10 structures that the learned potential PET-MAD searched, at 0 K with static nuclei. One-shot HSE06 is HSE06's energy and levels on r²SCAN+rVV10's orbitals, without self-consistency. It hasn't been checked against measurements. A search with twice the effort, from another seed, found a lower form, by over 0.02 J/m², in 3 of 34 films with an ending or moved ions that keep their phase. The largest gain was 0.09 J/m², or 8% of their mean surface energy. The records give the forms so found, but a film with no such start may have missed as much."], "members": [{"member": "1 × (O replaced by 2 F) on each face", "note": "Its faces have over 11 μC/cm² of uncancelled charge.", "r²SCAN+rVV10": 288.7, "r²SCAN": 237.6, "PBEsol": 239.5, "LDA": 273.7, "one-shot HSE06": 225.9}, {"member": "2 × (O replaced by 2 F) on each face", "note": "Its faces have over 11 μC/cm² of uncancelled charge.", "r²SCAN+rVV10": 91.7, "r²SCAN": 46.6, "PBEsol": 69.6, "LDA": 75.6, "one-shot HSE06": 54.2}, {"member": "4 × (O replaced by 2 F) on each face", "note": "Its faces have over 11 μC/cm² of uncancelled charge.", "r²SCAN+rVV10": -218.1, "r²SCAN": -253.9, "PBEsol": -184.4, "LDA": -231.5, "one-shot HSE06": -200.5}], "agreement": {"margin": 3.0, "all methods": {"on_each_member's_sign": {"agree": 3, "disagree": 0}, "on_each_pair's_order": {"agree": 3, "disagree": 0}}, "r²SCAN against r²SCAN+rVV10": {"on_each_member's_sign": {"agree": 3, "disagree": 0}, "on_each_pair's_order": {"agree": 3, "disagree": 0}, "mean_difference": -44.0, "mean_absolute_difference_as_percent_of_the_mean_size": 22.1, "mean_absolute_difference_in_changes_between_members_as_percent_of_their_mean_size": 3.0}, "PBEsol against r²SCAN+rVV10": {"on_each_member's_sign": {"agree": 3, "disagree": 0}, "on_each_pair's_order": {"agree": 3, "disagree": 0}, "mean_difference": -12.5, "mean_absolute_difference_as_percent_of_the_mean_size": 17.5, "mean_absolute_difference_in_changes_between_members_as_percent_of_their_mean_size": 16.4}, "LDA against r²SCAN+rVV10": {"on_each_member's_sign": {"agree": 3, "disagree": 0}, "on_each_pair's_order": {"agree": 3, "disagree": 0}, "mean_difference": -14.8, "mean_absolute_difference_as_percent_of_the_mean_size": 7.4, "mean_absolute_difference_in_changes_between_members_as_percent_of_their_mean_size": 0.5}, "one-shot HSE06 against r²SCAN+rVV10": {"on_each_member's_sign": {"agree": 3, "disagree": 0}, "on_each_pair's_order": {"agree": 3, "disagree": 0}, "mean_difference": -27.6, "mean_absolute_difference_as_percent_of_the_mean_size": 19.7, "mean_absolute_difference_in_changes_between_members_as_percent_of_their_mean_size": 15.9}}}, {"quantity": "the energy of the change from the bare film, against free HF and H2O at 0 K, in eV for each (O replaced by 2 F)", "methods_and_checks": ["Single points, in VASP unless another code is named, on r²SCAN+rVV10 structures that the learned potential PET-MAD searched, at 0 K with static nuclei. One-shot HSE06 is HSE06's energy and levels on r²SCAN+rVV10's orbitals, without self-consistency. It hasn't been checked against measurements. A search with twice the effort, from another seed, found a lower form, by over 0.02 J/m², in 3 of 34 films with an ending or moved ions that keep their phase. The largest gain was 0.09 J/m², or 8% of their mean surface energy. The records give the forms so found, but a film with no such start may have missed as much."], "members": [{"member": "1 × (O replaced by 2 F) on each face", "note": "Its faces have over 11 μC/cm² of uncancelled charge.", "r²SCAN+rVV10": -2.503, "r²SCAN": -2.451, "PBEsol": -2.192, "LDA": -2.427, "one-shot HSE06": -2.263}, {"member": "2 × (O replaced by 2 F) on each face", "note": "Its faces have over 11 μC/cm² of uncancelled charge.", "r²SCAN+rVV10": -2.237, "r²SCAN": -2.18, "PBEsol": -1.945, "LDA": -2.204, "one-shot HSE06": -1.99}, {"member": "4 × (O replaced by 2 F) on each face", "note": "Its faces have over 11 μC/cm² of uncancelled charge.", "r²SCAN+rVV10": -1.893, "r²SCAN": -1.841, "PBEsol": -1.608, "LDA": -1.87, "one-shot HSE06": -1.632}], "agreement": {"margin": 0.03, "all methods": {"on_each_member's_sign": {"agree": 3, "disagree": 0}, "on_each_pair's_order": {"agree": 3, "disagree": 0}}, "r²SCAN against r²SCAN+rVV10": {"on_each_member's_sign": {"agree": 3, "disagree": 0}, "on_each_pair's_order": {"agree": 3, "disagree": 0}, "mean_difference": 0.0537, "mean_absolute_difference_as_percent_of_the_mean_size": 2.4, "mean_absolute_difference_in_changes_between_members_as_percent_of_their_mean_size": 0.8}, "PBEsol against r²SCAN+rVV10": {"on_each_member's_sign": {"agree": 3, "disagree": 0}, "on_each_pair's_order": {"agree": 3, "disagree": 0}, "mean_difference": 0.296, "mean_absolute_difference_as_percent_of_the_mean_size": 13.4, "mean_absolute_difference_in_changes_between_members_as_percent_of_their_mean_size": 4.3}, "LDA against r²SCAN+rVV10": {"on_each_member's_sign": {"agree": 3, "disagree": 0}, "on_each_pair's_order": {"agree": 3, "disagree": 0}, "mean_difference": 0.044, "mean_absolute_difference_as_percent_of_the_mean_size": 2.0, "mean_absolute_difference_in_changes_between_members_as_percent_of_their_mean_size": 8.7}, "one-shot HSE06 against r²SCAN+rVV10": {"on_each_member's_sign": {"agree": 3, "disagree": 0}, "on_each_pair's_order": {"agree": 3, "disagree": 0}, "mean_difference": 0.249, "mean_absolute_difference_as_percent_of_the_mean_size": 11.3, "mean_absolute_difference_in_changes_between_members_as_percent_of_their_mean_size": 3.4}}}, {"quantity": "the film's energy over the compound's usual crystal, against free NH3 and H2O at 0 K, in meV per cation", "methods_and_checks": ["Single points, in VASP unless another code is named, on r²SCAN+rVV10 structures that the learned potential PET-MAD searched, at 0 K with static nuclei. One-shot HSE06 is HSE06's energy and levels on r²SCAN+rVV10's orbitals, without self-consistency. It hasn't been checked against measurements. A search with twice the effort, from another seed, found a lower form, by over 0.02 J/m², in 3 of 34 films with an ending or moved ions that keep their phase. The largest gain was 0.09 J/m², or 8% of their mean surface energy. The records give the forms so found, but a film with no such start may have missed as much."], "members": [{"member": "2 × (O replaced by NH) on each face", "note": "Its faces have over 11 μC/cm² of uncancelled charge.", "r²SCAN+rVV10": 722.7, "r²SCAN": 673.2, "PBEsol": 625.3, "LDA": 683.8, "one-shot HSE06": 625.4}, {"member": "4 × (O replaced by NH) on each face", "note": "Its faces have over 11 μC/cm² of uncancelled charge.", "r²SCAN+rVV10": 962.1, "r²SCAN": 920.3, "PBEsol": 844.3, "LDA": 901.0, "one-shot HSE06": 855.5}, {"member": "1 × (3 O replaced by 2 N) on each face", "note": "Its faces have over 11 μC/cm² of uncancelled charge.", "r²SCAN+rVV10": 1054.5, "r²SCAN": 987.3, "PBEsol": 907.4, "LDA": 1005.8, "one-shot HSE06": 907.0}], "agreement": {"margin": 3.0, "all methods": {"on_each_member's_sign": {"agree": 3, "disagree": 0}, "on_each_pair's_order": {"agree": 3, "disagree": 0}}, "r²SCAN against r²SCAN+rVV10": {"on_each_member's_sign": {"agree": 3, "disagree": 0}, "on_each_pair's_order": {"agree": 3, "disagree": 0}, "mean_difference": -52.8, "mean_absolute_difference_as_percent_of_the_mean_size": 5.8, "mean_absolute_difference_in_changes_between_members_as_percent_of_their_mean_size": 7.7}, "PBEsol against r²SCAN+rVV10": {"on_each_member's_sign": {"agree": 3, "disagree": 0}, "on_each_pair's_order": {"agree": 3, "disagree": 0}, "mean_difference": -121.0, "mean_absolute_difference_as_percent_of_the_mean_size": 13.2, "mean_absolute_difference_in_changes_between_members_as_percent_of_their_mean_size": 15.0}, "LDA against r²SCAN+rVV10": {"on_each_member's_sign": {"agree": 3, "disagree": 0}, "on_each_pair's_order": {"agree": 3, "disagree": 0}, "mean_difference": -49.6, "mean_absolute_difference_as_percent_of_the_mean_size": 5.4, "mean_absolute_difference_in_changes_between_members_as_percent_of_their_mean_size": 6.7}, "one-shot HSE06 against r²SCAN+rVV10": {"on_each_member's_sign": {"agree": 3, "disagree": 0}, "on_each_pair's_order": {"agree": 3, "disagree": 0}, "mean_difference": -117.0, "mean_absolute_difference_as_percent_of_the_mean_size": 12.8, "mean_absolute_difference_in_changes_between_members_as_percent_of_their_mean_size": 15.1}}}, {"quantity": "the energy of the change from the bare film, against free NH3 and H2O at 0 K, in eV for each (O replaced by NH)", "methods_and_checks": ["Single points, in VASP unless another code is named, on r²SCAN+rVV10 structures that the learned potential PET-MAD searched, at 0 K with static nuclei. One-shot HSE06 is HSE06's energy and levels on r²SCAN+rVV10's orbitals, without self-consistency. It hasn't been checked against measurements. A search with twice the effort, from another seed, found a lower form, by over 0.02 J/m², in 3 of 34 films with an ending or moved ions that keep their phase. The largest gain was 0.09 J/m², or 8% of their mean surface energy. The records give the forms so found, but a film with no such start may have missed as much."], "members": [{"member": "2 × (O replaced by NH) on each face", "note": "Its faces have over 11 μC/cm² of uncancelled charge.", "r²SCAN+rVV10": 0.918, "r²SCAN": 0.952, "PBEsol": 0.833, "LDA": 0.837, "one-shot HSE06": 0.866}, {"member": "4 × (O replaced by NH) on each face", "note": "Its faces have over 11 μC/cm² of uncancelled charge.", "r²SCAN+rVV10": 1.058, "r²SCAN": 1.094, "PBEsol": 0.964, "LDA": 0.962, "one-shot HSE06": 1.008}], "agreement": {"margin": 0.03, "all methods": {"on_each_member's_sign": {"agree": 2, "disagree": 0}, "on_each_pair's_order": {"agree": 1, "disagree": 0}}, "r²SCAN against r²SCAN+rVV10": {"on_each_member's_sign": {"agree": 2, "disagree": 0}, "on_each_pair's_order": {"agree": 1, "disagree": 0}, "mean_difference": 0.035, "mean_absolute_difference_as_percent_of_the_mean_size": 3.5, "mean_absolute_difference_in_changes_between_members_as_percent_of_their_mean_size": 1.4}, "PBEsol against r²SCAN+rVV10": {"on_each_member's_sign": {"agree": 2, "disagree": 0}, "on_each_pair's_order": {"agree": 1, "disagree": 0}, "mean_difference": -0.0895, "mean_absolute_difference_as_percent_of_the_mean_size": 9.1, "mean_absolute_difference_in_changes_between_members_as_percent_of_their_mean_size": 6.4}, "LDA against r²SCAN+rVV10": {"on_each_member's_sign": {"agree": 2, "disagree": 0}, "on_each_pair's_order": {"agree": 1, "disagree": 0}, "mean_difference": -0.0885, "mean_absolute_difference_as_percent_of_the_mean_size": 9.0, "mean_absolute_difference_in_changes_between_members_as_percent_of_their_mean_size": 10.7}, "one-shot HSE06 against r²SCAN+rVV10": {"on_each_member's_sign": {"agree": 2, "disagree": 0}, "on_each_pair's_order": {"agree": 1, "disagree": 0}, "mean_difference": -0.051, "mean_absolute_difference_as_percent_of_the_mean_size": 5.2, "mean_absolute_difference_in_changes_between_members_as_percent_of_their_mean_size": 1.4}}}, {"quantity": "the film's energy over the compound's usual crystal, against free O2 at 0 K, in meV per cation", "methods_and_checks": ["Single points, in VASP unless another code is named, on r²SCAN+rVV10 structures that the learned potential PET-MAD searched, at 0 K with static nuclei. One-shot HSE06 is HSE06's energy and levels on r²SCAN+rVV10's orbitals, without self-consistency. It hasn't been checked against measurements. A search with twice the effort, from another seed, found a lower form, by over 0.02 J/m², in 3 of 34 films with an ending or moved ions that keep their phase. The largest gain was 0.09 J/m², or 8% of their mean surface energy. The records give the forms so found, but a film with no such start may have missed as much."], "members": [{"member": "1 × (O added as a peroxide) on each face", "note": "Its faces have over 11 μC/cm² of uncancelled charge.", "r²SCAN+rVV10": 547.2, "r²SCAN": 501.1, "PBEsol": 465.5, "LDA": 493.8, "one-shot HSE06": 484.9}, {"member": "4 × (O added as a peroxide) on each face", "note": "Its faces have over 11 μC/cm² of uncancelled charge. The relaxation of the film didn't fully settle, and a force of 0.02 eV/Å is left. The gap of the film is closed in r²SCAN+rVV10, so electrons may have moved between its faces or into empty states. Its k-mesh is then too coarse, so its energies and the vacuum's step are unsure, and no band edge is given. A triplet of the film lies 0.65 eV lower in r²SCAN+rVV10. The values are those without spin.", "r²SCAN+rVV10": 720.4, "r²SCAN": 706.3, "PBEsol": 606.1, "LDA": 543.8}], "agreement": {"margin": 3.0, "all methods": {"on_each_member's_sign": {"agree": 2, "disagree": 0}, "on_each_pair's_order": {"agree": 1, "disagree": 0}}, "r²SCAN against r²SCAN+rVV10": {"on_each_member's_sign": {"agree": 2, "disagree": 0}, "on_each_pair's_order": {"agree": 1, "disagree": 0}, "mean_difference": -30.1, "mean_absolute_difference_as_percent_of_the_mean_size": 4.7, "mean_absolute_difference_in_changes_between_members_as_percent_of_their_mean_size": 18.5}, "PBEsol against r²SCAN+rVV10": {"on_each_member's_sign": {"agree": 2, "disagree": 0}, "on_each_pair's_order": {"agree": 1, "disagree": 0}, "mean_difference": -98.0, "mean_absolute_difference_as_percent_of_the_mean_size": 15.5, "mean_absolute_difference_in_changes_between_members_as_percent_of_their_mean_size": 18.8}, "LDA against r²SCAN+rVV10": {"on_each_member's_sign": {"agree": 2, "disagree": 0}, "on_each_pair's_order": {"agree": 1, "disagree": 0}, "mean_difference": -115.0, "mean_absolute_difference_as_percent_of_the_mean_size": 18.1, "mean_absolute_difference_in_changes_between_members_as_percent_of_their_mean_size": 71.1}}}, {"quantity": "the energy of the change from the bare film, against free O2 at 0 K, in eV for each (O added as a peroxide)", "methods_and_checks": ["Single points, in VASP unless another code is named, on r²SCAN+rVV10 structures that the learned potential PET-MAD searched, at 0 K with static nuclei. One-shot HSE06 is HSE06's energy and levels on r²SCAN+rVV10's orbitals, without self-consistency. It hasn't been checked against measurements. A search with twice the effort, from another seed, found a lower form, by over 0.02 J/m², in 3 of 34 films with an ending or moved ions that keep their phase. The largest gain was 0.09 J/m², or 8% of their mean surface energy. The records give the forms so found, but a film with no such start may have missed as much."], "members": [{"member": "1 × (O added as a peroxide) on each face", "note": "Its faces have over 11 μC/cm² of uncancelled charge.", "r²SCAN+rVV10": 0.081, "r²SCAN": 0.184, "PBEsol": 0.068, "LDA": -0.227, "one-shot HSE06": 0.327}, {"member": "4 × (O added as a peroxide) on each face", "note": "Its faces have over 11 μC/cm² of uncancelled charge. The relaxation of the film didn't fully settle, and a force of 0.02 eV/Å is left. The gap of the film is closed in r²SCAN+rVV10, so electrons may have moved between its faces or into empty states. Its k-mesh is then too coarse, so its energies and the vacuum's step are unsure, and no band edge is given. A triplet of the film lies 0.65 eV lower in r²SCAN+rVV10. The values are those without spin.", "r²SCAN+rVV10": 0.453, "r²SCAN": 0.559, "PBEsol": 0.369, "LDA": 0.069}], "agreement": {"margin": 0.03, "all methods": {"on_each_member's_sign": {"agree": 1, "disagree": 1}, "on_each_pair's_order": {"agree": 1, "disagree": 0}}, "r²SCAN against r²SCAN+rVV10": {"on_each_member's_sign": {"agree": 2, "disagree": 0}, "on_each_pair's_order": {"agree": 1, "disagree": 0}, "mean_difference": 0.105, "mean_absolute_difference_as_percent_of_the_mean_size": 39.1, "mean_absolute_difference_in_changes_between_members_as_percent_of_their_mean_size": 0.8}, "PBEsol against r²SCAN+rVV10": {"on_each_member's_sign": {"agree": 2, "disagree": 0}, "on_each_pair's_order": {"agree": 1, "disagree": 0}, "mean_difference": -0.0485, "mean_absolute_difference_as_percent_of_the_mean_size": 18.2, "mean_absolute_difference_in_changes_between_members_as_percent_of_their_mean_size": 19.1}, "LDA against r²SCAN+rVV10": {"on_each_member's_sign": {"agree": 1, "disagree": 1}, "on_each_pair's_order": {"agree": 1, "disagree": 0}, "mean_difference": -0.346, "mean_absolute_difference_as_percent_of_the_mean_size": 129.6, "mean_absolute_difference_in_changes_between_members_as_percent_of_their_mean_size": 20.4}}}]}